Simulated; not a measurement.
{"formula": "BaLu2CuO5", "space_group": "Pnma", "property": "altermagnetism and spin splitting", "method": {"name": "r²SCAN+U (U = 3 eV on Cu)", "program": "dft", "known_error": "Its classing of a given order agreed with a second analysis for all 137 antiferromagnets in our tests, so it is as sure as the calculated order and structure."}, "notes": ["In the calculated order, spins are opposed in half of the Cu–Cu pairs at 4.99 Å and in all at 5.59 Å. The real crystal's pattern can be another.", "The remaining notes are on the crystal's structure and ground state.", "In our tests on ten oxides and oxychlorides of divalent Cu, the gap in r²SCAN with a U missed measured ones by 0.4 eV on average, and was from 1.0 too narrow to 0.4 too wide.", "r²SCAN+U can choose the wrong magnetic order, or give one to a crystal that really has none."], "values": {"is_altermagnet": false, "largest_spin_moment_within_a_sphere_μB": 0.65, "best_other_order_less_best_altermagnet_meV_per_magnetic_atom": -4.1}, "structure": {"cell": {"a": 12, "b": 5.595, "c": 7.044}, "sites": [["Ba", "4c", 0.0959, 0.25, 0.0712], ["Lu", "4c", 0.2118, 0.25, 0.617], ["Lu", "4c", 0.4261, 0.25, 0.8979], ["Cu", "4c", 0.3399, 0.25, 0.2863], ["O", "4c", 0.3986, 0.25, 0.5862], ["O", "8d", 0.0677, 0.5043, 0.662], ["O", "8d", 0.2277, 0.0024, 0.3597]], "relaxed_in": "r²SCAN+U (U = 3 eV on Cu)", "starting_structure": "a measured one from the Crystallography Open Database"}, "ground_state": {"method": "r²SCAN+U", "program": "dft", "energy_above_hull_meV_per_atom": 0, "magnetic_order": "antiferromagnetic"}, "notes_on_the_results": {"notes": ["It isn't an altermagnet, since a translation takes one spin's atoms to the other's, which makes the two spins' bands the same at every k-point. Of the orders that were searched, the best altermagnet lies 4.1 meV per Cu higher. That compares the best order of each sort on the structure and k-points of the search's rougher runs, and so leaves out what each gains by relaxing."]}}